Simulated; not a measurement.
{"conductor": "Mo (bcc)", "boundary": "Σ11 (113)[1-10] symmetric tilt boundary", "disorientation_deg": 50.5, "guest": "P", "series": ["The resistance that guests add to the Σ11 (113)[1-10] symmetric tilt boundary of Mo (bcc)", "The resistance that P adds to conductors' grain boundaries"], "method": "Landauer transmission at zero bias between two semi-infinite perfect crystals, from plane-wave PAW DFT in our DFT code, in r²SCAN, PBEsol and LAK (the meta-GGA of Lebeda, Aschebrock and Kümmel), all on one structure. The junction's potential comes from a slab of 104 atoms, with about 15 Å or more of each crystal, k-points that span 38 Å or more, a Gaussian smearing of 0.1 eV and no search for lower electronic states. Each crystal's potential comes from a bulk run of its own. The plane waves fade out smoothly around 450 eV in r²SCAN, 300 eV in PBEsol and 570 eV in LAK. The conductance per area, G, is averaged over the electrons' energies at 300 K, with the atoms at rest, and is summed over 821 inequivalent k-points in r²SCAN, which the program refined. With G₁ and G₂ the perfect crystals' ballistic conductances, the specific resistance is 1/G − (1/G₁ + 1/G₂)/2, a formula that takes the arriving electrons' directions to be randomised. 1 fΩ m² is 10⁻¹⁵ Ω m². Those sizes and methods are of the cell with 3.04 guests per nm². The clean boundary has the same cutoffs, in its own repeat.", "structure_found_by": "The clean boundary is flat, ordered and at 0 K. 5,109 trials on interatomic potentials, ranked by the learned potential PET-MAD, proposed its forms. r²SCAN relaxed the best in a periodic bicrystal, whose boundaries are about 14 Å apart, and this is the lowest that ended soundly, or the simplest that ties with it. It was then set between two perfect crystals at r²SCAN's lattice, which were held at the offset of that bicrystal's grains, and r²SCAN relaxed the 19 Å between them again, in a slab with about 7 Å or more of each. At 1.01 guests per nm², a learned potential proposed the guest's sites, r²SCAN relaxed 7 of them, and the lowest sound one was taken. Each denser cell starts from that site in a smaller repeat, with no new search, so it needn't be the lowest form at its coverage, and whether it would form wasn't calculated. Every cell was relaxed as a bicrystal with guests at one of its two boundaries, whose grains could part and slide, and then between perfect crystals as the clean one was. The guests are an ordered array, and not a random one. The dilute guest had no moment over 0.1 μB, so no cell has spin.", "tests": "On 15 ordered grain boundaries in 11 conductors, 25 Å of each crystal in the slab changed the resistance by at most 0.5%. Relaxing a region about 10 Å thicker around each of those boundaries changed its resistance by at most 2%. As a second code, SIESTA with TBtrans repeated 200 of our smaller ordered boundaries in PBEsol, on the same structures and by the same formula. Of those, 95 had a guest, and 183 were drawn at random. It gave no result on 2 more. Our DFT code's whole resistance differed from SIESTA's by a median 1.3%, and by at most 20%. In seven null tests, in which the guest was the host's own atom in a shaken supercell, the resistance came within 1.5% of the clean boundary's, and our margin for a real change is twice that. Without the refined run, what the guests add in the main method moved by a median 0.2% of the clean boundary's resistance, and by at most 3%, in 51 cells of 19 cases. A null test at copper's coherent twin was then 3.6% off, so without that run the margin is 7% at a boundary that reflects under a tenth.", "lab_check": "We found no usable measurement of what a known amount of an impurity adds to a boundary's resistance. On elemental metals' clean boundaries this method missed its lab check, as in earlier studies, since real polycrystals resisted up to several times as much.", "the_dilute_site": {"about": "In r²SCAN, PBEsol and RPBE, on r²SCAN's structures, scaled to each method's lattice, at a fixed length and at 0 K. A negative energy favours the boundary over the guest's lowest site in the bulk. In 20 tests, twice the area moved such an energy by about 0.04 eV on average (3 to 6% of the mean size), and by 0.2 eV at most. The lab check above isn't of these energies.", "sort": "in place of Mo", "distance_from_the_boundary's_plane_A": 0.18, "segregation_energy_eV": {"r²SCAN": -2.22, "PBEsol": -2.04, "RPBE": -2.02}}, "by_coverage": [{"guests_per_nm2": 1.01, "guests'_spacing_along_their_rows_and_between_those_A": [10.0, 9.9], "doubts": ["Some of these results are doubtful; see the notes after them."], "results": {"r²SCAN": {"specific_resistance_fOhm_m2": 0.875, "conductance_per_fOhm_m2": 0.5899, "perfect_crystal's_ballistic_conductance_per_fOhm_m2": 1.22, "percent_of_channels_reflected": 51.6, "program's_estimate_of_the_k_sum's_error_in_the_conductance_percent": 0.9}, "PBEsol": {"specific_resistance_fOhm_m2": 0.841, "conductance_per_fOhm_m2": 0.6119, "perfect_crystal's_ballistic_conductance_per_fOhm_m2": 1.26, "percent_of_channels_reflected": 51.4, "program's_estimate_of_the_k_sum's_error_in_the_conductance_percent": 0.9}, "LAK": {"specific_resistance_fOhm_m2": 0.917, "conductance_per_fOhm_m2": 0.5655, "perfect_crystal's_ballistic_conductance_per_fOhm_m2": 1.18, "percent_of_channels_reflected": 51.9, "program's_estimate_of_the_k_sum's_error_in_the_conductance_percent": 0.9}}, "clean_boundary's_specific_resistance_fOhm_m2": {"r²SCAN": 0.858, "PBEsol": 0.817, "LAK": 0.91}, "added_resistance_fOhm_m2": {"r²SCAN": 0.017, "PBEsol": 0.024, "LAK": 0.007}, "added_as_percent_of_the_clean": {"r²SCAN": 2, "PBEsol": 3, "LAK": 1}, "agreement": "The change is within our margin of 3% in every method.", "in_r²SCAN": {"guest's_neighbours_within_1.25_times_its_shortest_bonds_A": {"Mo": [2.43, 2.47, 2.57, 2.6, 2.6, 2.6, 2.6, 2.83, 2.87, 3.02, 3.02]}, "widening_over_the_clean_boundary_A": -0.06, "grains'_slide_from_the_start_A": 0.02, "largest_change_in_a_distance_under_3.5_A_from_the_start_A": 0.04, "guest's_Bader_charge_e": -1.17}, "notes_on_the_results": {"doubts": ["In r²SCAN and PBEsol and LAK this cell or the clean one lacks the second, refined self-consistent run, so their difference is less sure.", "In the transmission's longer slab r²SCAN leaves a force of 0.14 eV/Å on a relaxed atom."]}}, {"guests_per_nm2": 3.04, "guests'_spacing_along_their_rows_and_between_those_A": [4.5, 7.4], "doubts": ["Some of these results are doubtful; see the notes after them."], "results": {"r²SCAN": {"specific_resistance_fOhm_m2": 1.12, "conductance_per_fOhm_m2": 0.5165, "perfect_crystal's_ballistic_conductance_per_fOhm_m2": 1.22, "percent_of_channels_reflected": 57.7, "program's_estimate_of_the_k_sum's_error_in_the_conductance_percent": 0.8}, "PBEsol": {"specific_resistance_fOhm_m2": 1.05, "conductance_per_fOhm_m2": 0.5422, "perfect_crystal's_ballistic_conductance_per_fOhm_m2": 1.26, "percent_of_channels_reflected": 56.9, "program's_estimate_of_the_k_sum's_error_in_the_conductance_percent": 0.8}, "LAK": {"specific_resistance_fOhm_m2": 1.2, "conductance_per_fOhm_m2": 0.4882, "perfect_crystal's_ballistic_conductance_per_fOhm_m2": 1.18, "percent_of_channels_reflected": 58.5, "program's_estimate_of_the_k_sum's_error_in_the_conductance_percent": 0.9}}, "clean_boundary's_specific_resistance_fOhm_m2": {"r²SCAN": 0.858, "PBEsol": 0.817, "LAK": 0.91}, "added_resistance_fOhm_m2": {"r²SCAN": 0.259, "PBEsol": 0.233, "LAK": 0.288}, "added_as_percent_of_the_clean": {"r²SCAN": 30, "PBEsol": 28, "LAK": 32}, "agreement": "All 3 methods with a value have it raise the resistance, by 28% to 32%.", "in_r²SCAN": {"guest's_neighbours_within_1.25_times_its_shortest_bonds_A": {"Mo": [2.42, 2.43, 2.5, 2.6, 2.6, 2.6, 2.6, 2.75, 2.75]}, "widening_over_the_clean_boundary_A": -0.23, "grains'_slide_from_the_start_A": 0.11, "largest_change_in_a_distance_under_3.5_A_from_the_start_A": 0.26, "guest's_Bader_charge_e": -1.16}, "notes_on_the_results": {"doubts": ["In r²SCAN and PBEsol and LAK this cell or the clean one lacks the second, refined self-consistent run, so their difference is less sure.", "In the transmission's longer slab r²SCAN leaves a force of 0.16 eV/Å on a relaxed atom."]}}], "the_boundary": {"about": "In r²SCAN, for the clean boundary in the periodic bicrystal. A bond joins atoms within 3.8 Å. An atom is disturbed if its neighbours lie, as a root mean square, over a tenth of the shortest bond from their places in either grain.", "lattice_constants_A": [3.151, 3.151, 3.151], "energy_J_m2": 2.032, "excess_volume_A3_per_A2": 0.28, "repeat's_area_A2": 32.9, "the_boundary's_plane_is": "no mirror or glide plane", "disturbed_atoms_per_nm2": 27.3, "net_bonds_missing_per_nm2": 12.1, "shortest_distances_A": {"bicrystal": {"Mo–Mo": 2.47}, "bulk": {"Mo–Mo": 2.73}}}, "structure_at_3.04_guests_per_nm2": {"guest's_place_among_the_atoms_between_counted_from_0": 21, "repeat_in_the_plane_A": [[4.4559, 0.0, 0.0], [-2.2279, 7.3892, 0.0]], "lower_crystal": {"fills_the_heights_below_A": 3.887, "vectors_A": [[-4.4559, 0.0, 0.0], [-2.2279, -7.3892, 0.0], [0.0, -2.687, 0.475]], "atoms_A": [["Mo", 1.115, 3.743, 6.974]]}, "atoms_between_A": [["Mo", 1.115, 5.088, 4.108], ["Mo", 1.115, 2.394, 4.593], ["Mo", -1.113, 7.091, 5.067], ["Mo", -1.113, 4.403, 5.55], ["Mo", 3.343, 1.713, 6.019], ["Mo", 1.115, 6.417, 6.503], ["Mo", 1.115, 3.734, 6.957], ["Mo", 1.115, 1.04, 7.45], ["Mo", -1.113, 5.738, 7.931], ["Mo", 3.343, 3.062, 8.403], ["Mo", 3.343, 0.364, 8.87], ["Mo", 1.115, 5.057, 9.359], ["Mo", 1.115, 2.436, 9.782], ["Mo", -1.113, 7.044, 10.27], ["Mo", -1.113, 4.418, 10.831], ["Mo", 3.343, 1.74, 11.167], ["Mo", 1.115, 6.374, 11.796], ["Mo", 1.115, 3.798, 12.239], ["Mo", 1.115, 1.027, 12.401], ["Mo", -1.113, 5.759, 13.618], ["Mo", 3.343, 3.052, 13.646], ["P", 3.343, 0.551, 13.65], ["Mo", 1.115, 1.028, 14.894], ["Mo", 1.115, 3.804, 15.06], ["Mo", 1.115, 6.382, 15.508], ["Mo", 3.343, 1.748, 16.13], ["Mo", -1.113, 4.428, 16.464], ["Mo", -1.113, 7.054, 17.033], ["Mo", 1.115, 2.445, 17.509], ["Mo", 1.115, 5.067, 17.94], ["Mo", 3.343, 0.376, 18.428], ["Mo", 3.343, 3.072, 18.895], ["Mo", -1.113, 5.747, 19.367], ["Mo", 1.115, 1.048, 19.853], ["Mo", 1.115, 3.74, 20.332], ["Mo", 1.115, 6.423, 20.801], ["Mo", 3.343, 1.72, 21.28], ["Mo", -1.113, 4.411, 21.748], ["Mo", -1.113, 7.1, 22.232], ["Mo", 1.115, 2.403, 22.712]], "upper_crystal": {"fills_the_heights_above_A": 22.938, "vectors_A": [[4.4559, 0.0, 0.0], [2.2279, 7.3892, 0.0], [0.0, 2.687, 0.475]], "atoms_A": [["Mo", 1.115, 3.748, 20.325]]}}, "run_times": ["r²SCAN relaxation between two leads, in our DFT code (70 atoms): 14 s on one H200.", "r²SCAN relaxation of a bicrystal and its third vector, in our DFT code, 2 runs (168 atoms): 177 to 809 s each on 32 vCPUs (AMD EPYC, Intel Xeon).", "r²SCAN relaxation between two leads, in our DFT code, 2 runs (70 to 210 atoms): 173 to 741 s each on 32 vCPUs (Intel Xeon).", "r²SCAN transmission in our DFT code (312 atoms): 369 s on one H100.", "PBEsol transmission in our DFT code (312 atoms): 342 s on one H100.", "LAK transmission in our DFT code (312 atoms): 601 s on one H100.", "r²SCAN transmission in our DFT code, 2 runs (104 atoms): 1,622 to 3,069 s each on 32 vCPUs (Intel Xeon).", "PBEsol transmission in our DFT code, 2 runs (104 atoms): 1,150 to 3,388 s each on 32 vCPUs (AMD EPYC 9755, Intel Xeon).", "LAK transmission in our DFT code, 2 runs (104 atoms): 2,989 to 3,218 s each on 32 vCPUs (Intel Xeon).", "r²SCAN relaxation of a bicrystal and its third vector, in our DFT code, 2 runs (56 atoms): 43 to 341 s each on 16 vCPUs (AMD EPYC, Intel Xeon)."]}